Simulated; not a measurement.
{"material": "AlN with B on 8.33% of the cation sites, with the dopants confined to every second basal plane, stress-free", "series": ["AlN with 4 B on cation sites, in a cell of 48 formula units, stress-free: the dopants' arrangement changes", "AlN with 4 X on cation sites, in a cell of 48 formula units, with the dopants confined to every second basal plane, stress-free: the element X changes", "AlN with n B on cation sites, in a cell of 48 formula units, with the dopants confined to every second basal plane, stress-free: the number n changes"], "method": "Plane-wave PAW DFT in our DFT code, with static nuclei, in a neutral periodic cell of 48 formula units, Al44B4N48. Structures were searched with the learned potential PET-MAD, which also proposed the steps, and relaxed on r²SCAN+rVV10's forces at the k-point (¼, ¼, ¼). Values in r²SCAN, PBEsol and LDA are each relaxed again in that functional, on its own lattice, and HSE06's are single points on the r²SCAN+rVV10 structures. Energies, gaps and charges are taken on four k-points that include Γ, after a search for lower electronic states, which also tries spin in the main method, and in the others if the gap is narrow. A gap is between the last filled and the first empty level there, a defect's included. The smooth cutoff is centred at 570 eV, or 510 eV in HSE06. The cell's size and c/a are free, and it keeps its hexagonal or cubic shape. Coordinations are Hoppe's effective ones, with their weighted bond lengths. The layered structure is the wurtzite's own cell, relaxed with each column's mean buckling held at zero, so it needn't be a minimum. Rock salt and zinc blende have a quasi-random arrangement of their own. Two cells' levels are lined up by the mean electrostatic potential at their N atoms. There is no vibrational, surface or interface energy.", "known_errors": ["The checks against measurements give mean differences, for r²SCAN+rVV10 unless another method is named. Our marks were set beforehand. A value's is in brackets, and changes between compositions or stresses have to be within 50% of their size, with 80% going the right way.", "The lattice constant a, against AlScN and GaScN films: 0.8% off on 13 values (mark 1%); the changes are 31% off; 9 of 9 go the right way. This met our marks.", "The ratio c/a, against AlScN, AlBN, GaScN and ZnMgO films: 0.9% off on 20 values (mark 1.5%); the changes are 33% off; 12 of 12 go the right way. This met our marks.", "The HSE06 gap, against AlScN, AlBN, AlYN and ZnMgO films: 12% off on 13 values (mark 10%); the changes are 39% off; 7 of 8 go the right way. This missed our marks.", "The dopant's share past which rock salt is lower than wurtzite, against where it first appears in films: 33% off on 4 values (mark 25%). This missed our marks. It's 49% against 35 to 40% in AlScN, 37% against 58% in ZnMgO, and 19% against 30% in AlCrN.", "Other dopants weren't checked, nor the effects of vacancies or strain.", "VASP's r²SCAN+rVV10 differs by 1% on 7 energies (of 339 meV per formula unit on average).", "In undoped crystals, on 33 energies (of 350 meV per formula unit on average), the differences from the RPA are 3% for r²SCAN+rVV10, 5% for r²SCAN, 9% for PBEsol, 6% for LDA and 4% for HSE06.", "A doped cell's stress-free phases are searched twice, the second time harder. So a lower form may remain.", "Another quasi-random arrangement of the dopants changed 36 energies between phases by 5% on average, and 27 meV per formula unit at most."], "energy_over_the_wurtzite_phase_meV_per_formula_unit": {"layered hexagonal (held flat)": {"r²SCAN+rVV10": 263.9, "r²SCAN": 270.7, "PBEsol": 235.0, "LDA": 236.8, "HSE06": 262.9, "methods_agree_on_the_sign": "yes"}, "rock salt": {"r²SCAN+rVV10": 378.7, "r²SCAN": 411.7, "PBEsol": 300.1, "LDA": 293.3, "HSE06": 372.6, "methods_agree_on_the_sign": "yes"}, "zinc blende": {"r²SCAN+rVV10": 45.2, "r²SCAN": 45.6, "PBEsol": 42.4, "LDA": 42.7, "HSE06": 49.5, "methods_agree_on_the_sign": "yes"}}, "lowest_of_these": {"r²SCAN+rVV10": "wurtzite", "r²SCAN": "wurtzite", "PBEsol": "wurtzite", "LDA": "wurtzite", "HSE06": "wurtzite"}, "changes": {"from": "AlN with B on 8.33% of the cation sites, stress-free", "the wurtzite phase's own energy, in meV per formula unit": {"r²SCAN+rVV10": -1.1, "r²SCAN": -1.1, "PBEsol": -0.8, "LDA": -0.7, "HSE06": -1.0, "methods_agree_on_the_sign": "too close to tell"}, "the layered hexagonal (held flat) phase's energy over the wurtzite phase's, in meV per formula unit": {"r²SCAN+rVV10": -7.4, "r²SCAN": -7.5, "PBEsol": -8.8, "LDA": -9.3, "HSE06": -8.4, "methods_agree_on_the_sign": "yes"}, "the rock salt phase's energy over the wurtzite phase's, in meV per formula unit": {"r²SCAN+rVV10": 1.0, "r²SCAN": 1.1, "PBEsol": 0.8, "LDA": 0.7, "HSE06": 1.1, "methods_agree_on_the_sign": "too close to tell"}, "the zinc blende phase's energy over the wurtzite phase's, in meV per formula unit": {"r²SCAN+rVV10": 1.1, "r²SCAN": 1.2, "PBEsol": 0.8, "LDA": 0.7, "HSE06": 1.0, "methods_agree_on_the_sign": "too close to tell"}, "the wurtzite phase's gap, in eV": {"r²SCAN+rVV10": 0.0, "r²SCAN": 0.0, "PBEsol": 0.01, "LDA": 0.0, "HSE06": 0.01, "methods_agree_on_the_sign": "too close to tell"}, "the wurtzite phase's last filled and first empty levels, in eV": {"HSE06": [-0.02, -0.02]}}, "phases": {"wurtzite": {"search": "PET-MAD relaxed 51 starts, of which 51 kept this phase, and r²SCAN+rVV10 refined 2.", "r²SCAN+rVV10": {"a_A": 3.063, "c_A": 4.904, "c_over_a": 1.601, "mean_u": 0.3813, "least_and_most_buckling_of_a_column_A": [0.51, 0.83], "volume_per_cation_site_A3": 19.92, "by_element": {"Al": {"coordination": 4.0, "bond_A": 1.883, "bader_charge_e": 2.5}, "B": {"coordination": 3.9, "bond_A": 1.657, "bader_charge_e": 2.19}, "N": {"coordination": 3.8, "bond_A": 1.85, "bader_charge_e": -2.47}}}, "r²SCAN": {"a_A": 3.066, "c_A": 4.91}, "PBEsol": {"a_A": 3.071, "c_A": 4.912}, "LDA": {"a_A": 3.047, "c_A": 4.874}, "gap_eV": {"r²SCAN+rVV10": 4.94, "r²SCAN": 4.95, "PBEsol": 4.17, "LDA": 4.45, "HSE06": 5.7}}, "layered hexagonal (held flat)": {"r²SCAN+rVV10": {"a_A": 3.228, "c_A": 4.213, "c_over_a": 1.305, "mean_u": 0.5, "least_and_most_buckling_of_a_column_A": [0.0, 0.0], "volume_per_cation_site_A3": 19.01, "by_element": {"Al": {"coordination": 4.4, "bond_A": 1.929, "bader_charge_e": 2.52}, "B": {"coordination": 3.2, "bond_A": 1.561, "bader_charge_e": 2.25}, "N": {"coordination": 3.9, "bond_A": 1.853, "bader_charge_e": -2.5}}}, "r²SCAN": {"a_A": 3.231, "c_A": 4.223}, "PBEsol": {"a_A": 3.24, "c_A": 4.215}, "LDA": {"a_A": 3.216, "c_A": 4.172}, "gap_eV": {"r²SCAN+rVV10": 4.04, "r²SCAN": 4.06, "PBEsol": 3.35, "LDA": 3.61, "HSE06": 4.78}, "last_filled_and_first_empty_levels'_shifts_from_the_wurtzite_phase_eV": {"HSE06": [1.1, 0.18]}}, "rock salt": {"search": "PET-MAD relaxed 67 starts, of which 67 kept this phase, and r²SCAN+rVV10 refined 4.", "r²SCAN+rVV10": {"a_A": 4.042, "volume_per_cation_site_A3": 16.51, "by_element": {"Al": {"coordination": 5.7, "bond_A": 2.01, "bader_charge_e": 2.54}, "B": {"coordination": 3.0, "bond_A": 1.494, "bader_charge_e": 2.26}, "N": {"coordination": 4.6, "bond_A": 1.889, "bader_charge_e": -2.52}}}, "r²SCAN": {"a_A": 4.048}, "PBEsol": {"a_A": 4.052}, "LDA": {"a_A": 4.017}, "gap_eV": {"r²SCAN+rVV10": 3.96, "r²SCAN": 4.01, "PBEsol": 3.25, "LDA": 3.25, "HSE06": 4.72}, "last_filled_and_first_empty_levels'_shifts_from_the_wurtzite_phase_eV": {"HSE06": [0.83, -0.16]}}, "zinc blende": {"search": "PET-MAD relaxed 51 starts, of which 51 kept this phase, and r²SCAN+rVV10 refined 2.", "r²SCAN+rVV10": {"a_A": 4.306, "volume_per_cation_site_A3": 19.96, "by_element": {"Al": {"coordination": 4.0, "bond_A": 1.884, "bader_charge_e": 2.49}, "B": {"coordination": 3.9, "bond_A": 1.662, "bader_charge_e": 2.17}, "N": {"coordination": 3.8, "bond_A": 1.853, "bader_charge_e": -2.46}}}, "r²SCAN": {"a_A": 4.311}, "PBEsol": {"a_A": 4.315}, "LDA": {"a_A": 4.282}, "gap_eV": {"r²SCAN+rVV10": 3.78, "r²SCAN": 3.81, "PBEsol": 3.08, "LDA": 3.13, "HSE06": 4.43}, "last_filled_and_first_empty_levels'_shifts_from_the_wurtzite_phase_eV": {"HSE06": [-0.12, -1.39]}}}, "r²SCAN+rVV10_structure_of_the_wurtzite_phase": {"cell_A": [[9.188, 0.0, 0.0], [0.0, 10.609, 0.0], [0.0, 0.0, 9.807]], "fractional_positions": {"Al": "0.0025 0.0008 0.9996; 0.1701 0.2457 0.0002; 0.0010 0.1671 0.2511; 0.1715 0.4179 0.2545; 0.0055 0.0003 0.4997; 0.1736 0.2473 0.5008; 0.0003 0.1662 0.7503; 0.1692 0.4162 0.7444; 0.0019 0.5004 0.9998; 0.1737 0.7543 0.9998; 0.0010 0.6685 0.2496; 0.1738 0.9191 0.2478; 0.0057 0.5023 0.5008; 0.1730 0.7496 0.5002; 0.0002 0.6689 0.7507; 0.1735 0.9187 0.7473; 0.4982 0.2394 0.0008; 0.3332 0.1608 0.2491; 0.4951 0.4167 0.2548; 0.4940 0.2460 0.5006; 0.3335 0.1588 0.7483; 0.4979 0.4146 0.7443; 0.3353 0.4986 0.9987; 0.4985 0.7576 0.9998; 0.3341 0.6626 0.2544; 0.4955 0.9202 0.2412; 0.4939 0.7514 0.5000; 0.3342 0.6647 0.7444; 0.4975 0.9210 0.7519; 0.8322 0.2454 0.0011; 0.6659 0.1659 0.2454; 0.8334 0.4171 0.2507; 0.6589 0.0011 0.4982; 0.8318 0.2503 0.5009; 0.6659 0.1618 0.7546; 0.8325 0.4168 0.7506; 0.6631 0.4984 0.0006; 0.8283 0.7543 0.0007; 0.6651 0.6676 0.2504; 0.8314 0.9187 0.2436; 0.6602 0.5019 0.5005; 0.8326 0.7531 0.5002; 0.6652 0.6678 0.7505; 0.8285 0.9191 0.7540", "B": "0.3378 0.0039 0.0029; 0.3341 0.9985 0.4997; 0.3337 0.4980 0.5048; 0.6622 0.0047 0.0058", "N": "0.0028 0.9996 0.1915; 0.1687 0.2506 0.1935; 0.0018 0.1693 0.4427; 0.1865 0.4226 0.4493; 0.0001 0.9979 0.6935; 0.1689 0.2475 0.6920; 0.0009 0.1667 0.9413; 0.1695 0.4145 0.9374; 0.0025 0.4999 0.1931; 0.1701 0.7508 0.1930; 0.0017 0.6707 0.4416; 0.1877 0.9237 0.4437; 0.0001 0.5009 0.6924; 0.1674 0.7510 0.6913; 0.0007 0.6727 0.9431; 0.1889 0.9260 0.9429; 0.3333 0.0014 0.1664; 0.4975 0.2500 0.1928; 0.3332 0.1451 0.4437; 0.4798 0.4215 0.4495; 0.3350 0.9984 0.6672; 0.4997 0.2459 0.6928; 0.3332 0.1460 0.9439; 0.4988 0.4090 0.9376; 0.3338 0.4999 0.1877; 0.4977 0.7508 0.1924; 0.3339 0.6466 0.4486; 0.4797 0.9244 0.4390; 0.3339 0.4992 0.6714; 0.4995 0.7534 0.6920; 0.3362 0.6656 0.9370; 0.4982 0.9340 0.9498; 0.6646 0.0008 0.1715; 0.8339 0.2499 0.1918; 0.6643 0.1682 0.4375; 0.8331 0.4189 0.4429; 0.6645 0.9993 0.6876; 0.8311 0.2487 0.6936; 0.6664 0.1475 0.9494; 0.8320 0.4150 0.9429; 0.6638 0.4990 0.1939; 0.8325 0.7501 0.1913; 0.6640 0.6702 0.4419; 0.8313 0.9206 0.4370; 0.6655 0.5005 0.6915; 0.8326 0.7522 0.6928; 0.6634 0.6675 0.9423; 0.8137 0.9269 0.9486"}}, "run_times": ["one phase's search with PET-MAD, and its r²SCAN+rVV10 relaxations in our DFT code, 4 runs (96 atoms): 107 to 239 s each on 8 vCPUs (AMD EPYC).", "one phase's search with PET-MAD, and its r²SCAN+rVV10 relaxations in our DFT code, 2 runs (96 atoms): 147 to 196 s each on 4 vCPUs (AMD EPYC).", "one route's r²SCAN+rVV10 relaxations and elastic bands in our DFT code, with starts and steps from PET-MAD (96 atoms): 971 s on 8 vCPUs (Intel Xeon).", "r²SCAN+rVV10 single points in our DFT code, with a search for lower electronic states and Bader charges (96 atoms): 295 s on 8 vCPUs (AMD EPYC).", "the phases, bands and saddle relaxed again in r²SCAN, in our DFT code, with steps from PET-MAD (96 atoms): 465 s on 8 vCPUs (Intel Xeon).", "r²SCAN single points in our DFT code, with a search for lower electronic states (96 atoms): 85 s on 8 vCPUs (AMD EPYC).", "the phases, bands and saddle relaxed again in PBEsol, in our DFT code, with steps from PET-MAD (96 atoms): 396 s on 8 vCPUs (Intel Xeon).", "PBEsol single points in our DFT code, with a search for lower electronic states (96 atoms): 107 s on 8 vCPUs (Intel Xeon).", "the phases, bands and saddle relaxed again in LDA, in our DFT code, with steps from PET-MAD (96 atoms): 399 s on 8 vCPUs (Intel Xeon).", "LDA single points in our DFT code, with a search for lower electronic states (96 atoms): 80 s on 8 vCPUs (Intel Xeon).", "HSE06 single points in our DFT code, with a search for lower electronic states (96 atoms): 1,278 s on 16 vCPUs (Intel Xeon)."]}